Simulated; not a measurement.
{"formula": "Rb3LiMn2Br9", "space_group": "P-3m1", "property": "magnetic ground state among collinear orders", "method": {"name": "r²SCAN+U+rVV10 (U = 1.7 eV on Mn)", "program": "dft", "known_error": "On oxides and halides with a U in our tests, it told rightly whether a magnet has a net moment or is an antiferromagnet in 158 of 184, missed measured ordered moments by 0.3 μB on average, and gave an order to 10 of 11 that really have none. Its competing phases and elements may have used any of our builds. Put on one zero, their energies agreed within 0.13 meV per atom in nine of ten, but about one magnetic run in fifty ended in another state."}, "notes": ["The moments are spins alone, and a site's is that within a sphere whose radius is about 0.4 of its atom's shortest bond.", "A label such as Br1 counts that element's sites, in the structure's order.", "The polarisation is averaged over about 0.1 eV."], "caution": "Some of these results are doubtful; see the notes after them.", "values": {"magnetic_order": "ferromagnetic", "kind_of_order_is_decided_in_this_method": true, "net_moment_μB_per_formula_unit": 9.0, "magnetisation_T": 0.24, "site_moments_μB": {"Mn": 4.3, "Br1": -0.04}, "spin_polarisation_at_fermi_level_percent": 100, "whole_band_gap_of_the_insulating_spin_eV": 3.62, "list_of_orders": [{"order": "parallel spins", "energy_meV_per_magnetic_atom": 0}, {"order": "spins opposed in none of the Mn–Mn pairs at 5.34 Å and all at 7.34 Å", "energy_meV_per_magnetic_atom": 7.6}, {"order": "spins opposed in 1/6 of the Mn–Mn pairs at 5.34 Å and 1/3 at 7.34 Å", "energy_meV_per_magnetic_atom": 34}, {"order": "spins opposed in 1/3 of the Mn–Mn pairs at 5.34 Å and 1/3 at 7.34 Å", "energy_meV_per_magnetic_atom": 67}, {"order": "spins opposed in all of the Mn–Mn pairs at 5.34 Å and none at 7.34 Å", "energy_meV_per_magnetic_atom": 157}]}, "structure": {"cell": {"a": 7.426, "c": 9.143}, "sites": [["Rb", "1a", 0, 0, 0], ["Rb", "2d", "1/3", "2/3", 0.3417], ["Li", "1b", 0, 0, 0.5], ["Mn", "2d", "1/3", "2/3", 0.8257], ["Br", "3e", 0.5, 0, 0], ["Br", "6i", 0.1674, 0.8326, 0.6724]], "relaxed_in": "r²SCAN+U+rVV10 (U = 1.7 eV on Mn)", "starting_structure": "a calculated one from the Alexandria database"}, "ground_state": {"method": "r²SCAN+U+rVV10", "program": "dft", "energy_above_hull_meV_per_atom": 22}, "notes_on_the_results": {"notes": ["By their coarse meshes of k-points, the list's energies can be several meV off.", "The pairs that Br bridges at over 140° are Mn–Br–Mn at 5.34 Å (180°).", "This is the lowest state found from nine collinear starts. The list's distances and energies, per Mn, are from rougher runs with fewer k-points, on the structure relaxed from parallel spins. With the full k-points, and relaxed only where that promised a gain, the best other state lies 6.0 meV per Mn higher. The list leaves out further states, from +77 up.", "The Mn ions lie on a symmetry axis and, by a rough count from the net moment, may have their d level partly filled, and no run started from a Jahn–Teller distortion that alternates from ion to ion. So r²SCAN+U+rVV10 could have missed a gap that needs such a distortion, or an order of the orbitals or charges.", "The electrons with a U may settle in several states, and this is the lowest that a search found in this cell.", "The ground state's Fermi level lies about 0.3 eV below a gap of about 2.9 eV, with 1 hole between them for every 15 atoms. It is a half-metal, with its gap in the minority spin.", "The crystal comes out as a metal with its U, which suits insulators: a U favours moments, and an order of charges or orbitals that would open a gap can be missed."]}}